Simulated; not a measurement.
{"formula": "Ac4AsSe2S", "space_group": "P2/m", "property": "relaxed structure and formation energy", "method": {"name": "r²SCAN+rVV10", "program": "dft", "known_error": "On compounds with a large volume per atom in our tests, it missed measured formation enthalpies by 0.06 eV per atom and volumes by 1.7% on average."}, "notes": ["A learned potential took the relaxation's first steps, and DFT finished it. No distortion of lower symmetry was looked for, except any that an order of spins or orbitals brings, so the crystal may be unstable against one.", "The values with spin–orbit coupling rest on a further run, with no atom moved. All the others leave it out.", "The hull is built from a list of measured and predicted phases of these elements, in the same method. Most of those were relaxed by a learned potential and then loosely by DFT, which in a few left the potential's cell as it was.", "The states at the Fermi level are averaged over about 0.1 eV.", "A label such as Ac1 counts that element's sites, in the structure's order.", "The formation energy is relative to fcc Ac, grey As, trigonal Se and orthorhombic S₈.", "Our list of phases has no other structure of this formula, so none was compared.", "Actinium has no stable isotope, so this crystal is radioactive."], "values": {"formation_energy_eV_per_atom": -2.14, "energy_above_hull_meV_per_atom": 6, "cohesive_energy_eV_per_atom": 5.5, "band_gap_eV": 0.0, "states_at_fermi_level_per_eV_per_atom": 0.39, "unenhanced_sommerfeld_coefficient_mJ_per_K2_per_mol_of_atoms": 0.93, "density_g_per_cm3": 7.89, "volume_Å3_per_atom": 30.85, "magnetic_order": "none", "formation_energy_with_spin_orbit_eV_per_atom": -2.131, "band_gap_with_spin_orbit_eV": 0.0, "states_at_fermi_level_with_spin_orbit_per_eV_per_atom": 0.4, "dimensions_of_bonding": 3, "is_polar": false, "nearest_neighbours_Å": {"Ac–S": 3.07, "Ac–As": 3.1, "Ac–Se": 3.17}, "neighbours": {"Ac1": "2 S at 3.08 Å, 1 As at 3.10 Å and 3 Se (1 at 3.18 and 2 at 3.20 Å) [AcS₂AsSe₃ octahedron]", "Ac2": "1 S at 3.07 Å, 2 As at 3.10 Å and 3 Se (2 at 3.17 and 1 at 3.20 Å) [AcSAs₂Se₃ octahedron]", "As": "6 Ac at 3.10 Å", "Se1": "6 Ac at 3.20 Å", "Se2": "6 Ac (4 at 3.17 and 2 at 3.18 Å)", "S": "6 Ac (2 at 3.07 and 4 at 3.08 Å)"}, "lowest_mixture_of_other_formulas": [{"formula": "Ac3AsSe2", "space_group": "Immm", "share_of_atoms": 0.75, "formation_energy_eV_per_atom": -2.084, "structure_is_from": "Alexandria"}, {"formula": "AcS", "space_group": "Fm-3m", "share_of_atoms": 0.25, "formation_energy_eV_per_atom": -2.333, "structure_is_by_analogy": true}], "energy_above_that_mixture_meV_per_atom": 6}, "structure": {"cell": {"a": 7.646, "b": 4.432, "c": 7.722, "beta": 109.41}, "sites": [["Ac", "2m", 0.2568, 0, 0.7629], ["Ac", "2n", 0.2492, 0.5, 0.2393], ["As", "1a", 0, 0, 0], ["Se", "1f", 0, 0.5, 0.5], ["Se", "1g", 0.5, 0, 0.5], ["S", "1e", 0.5, 0.5, 0]], "relaxed_in": "r²SCAN+rVV10", "before_relaxation": {"source": "a calculated one from the Alexandria database", "space_group": "P2/m", "cell": {"a": 7.676, "b": 4.44, "c": 7.754, "beta": 109.27}, "sites": [["Ac", "2m", 0.2575, 0, 0.7636], ["Ac", "2n", 0.2495, 0.5, 0.239], ["As", "1a", 0, 0, 0], ["Se", "1f", 0, 0.5, 0.5], ["Se", "1g", 0.5, 0, 0.5], ["S", "1e", 0.5, 0.5, 0]]}}, "notes_on_the_results": {"notes": ["Through its 1 As, 3 Se and 2 S, Ac1 shares edges with 12 Ac, and corners with 6 Ac (Ac–S/As/Se–Ac 180°). Through its 2 As, 3 Se and 1 S, Ac2 shares edges with 12 Ac, and corners with 6 Ac (Ac–S/As/Se–Ac 180°).", "No lower state came from starting with parallel spins."]}, "run_times": {"relaxation_and_ground_state": ["The learned potential PET-MAD, first guess at the structure, which DFT may not use (8 atoms): 15 s on 4 vCPUs (AMD EPYC).", "r²SCAN+rVV10 single point, 2 runs (8 atoms): 29 s (140 k-points, light settings) and 71 s (36 k-points, spin-polarised) on 4 vCPUs (Intel Xeon).", "r²SCAN+rVV10 single point, 3 runs (8 atoms): from 22 s to 51 s (both of those: 140 k-points, spin-polarised, light settings) on 16 vCPUs (Intel Xeon), summing to 99 s.", "r²SCAN+rVV10 relaxation, 2 runs (8 atoms): 97 s (144 k-points, 5 steps) and 2.8 min (384 k-points, 4 steps) on 16 vCPUs (Intel Xeon).", "r²SCAN+rVV10 single point with band energies (8 atoms, 200 k-points, bands at 269 k-points): 52 s on 16 vCPUs (Intel Xeon).", "r²SCAN+rVV10 single point with density of states (8 atoms, 80 k-points, 640-point k-mesh for the density of states): 31 s on 16 vCPUs (Intel Xeon).", "r²SCAN+rVV10+SOC single point with density of states (8 atoms, 80 k-points, 640-point k-mesh for the density of states): 5.3 min on 16 vCPUs (Intel Xeon).", "Together these used 3.5 vCPU-hours."]}}